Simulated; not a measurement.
{"pair": "Rh–Os", "atomic_numbers": [45, 76], "series": ["Short-range repulsion between Rh and another atom", "Short-range repulsion between Os and another atom"], "about": "The energy of two neutral atoms as they're pushed together, over that of the separate atoms in the same method. It sets how an ion scatters and slows in plasma etching, sputtering and implantation. Each value is that of the lowest electronic state found with the nuclei at rest. A real collision can be too fast to stay in that state, and can eject electrons, and in a solid the neighbours change the last few eV.", "method": "All-electron calculations in PySCF, spin-unrestricted, with scalar relativity (spin-free X2C), Gaussian nuclei, density fitting and no spin–orbit coupling. The basis is Dyall's uncontracted all-electron triple-zeta one, to which we added even-tempered diffuse functions, and d and f functions in its gaps. It has no counterpoise correction. Of the functionals, r²SCAN is the main one, and only ωB97M-V has a term for dispersion.", "search": "At each distance r²SCAN searched the spins and the numbers of filled σ, π, δ and φ orbitals, in the like double-zeta basis, with real orbitals and the symmetry C2v. It moved one electron at a time, tried the neighbouring distances' configurations and orbitals, and tried opposite spins on the two atoms. The other methods ranked up to twelve of its configurations within 2 eV of its lowest, in that basis. Its own lowest few and each of theirs were then run in the triple-zeta basis, where each method gives its lowest. They all start from r²SCAN's orbitals, so they can miss a state that it puts higher or lacks, as where Hartree–Fock would part the two spins further, or slide into another of the same symmetry. No solution's stability was tested, so one may be a saddle point, and too high. For each free atom, up to eight within 2 eV were run in every method. A d-block atom was also run from every high-spin filling of its s and d orbitals, and of their hybrids. Under about 100 eV, Hartree–Fock then made a like search of its own for the pair, and gives the lower of its two results. MP2 and CCSD(T) weren't run on that search's states.", "correlated_methods": "CCSD(T) is unrestricted MP2 in the triple-zeta basis, plus the difference between CCSD(T) and MP2 in the double-zeta one, without its highest empty orbitals. For the pair it's the lowest over the configurations that are lowest in r²SCAN, ωB97M-V or MP2. A run with an amplitude over 0.6 has broken down, and isn't counted, for the pair or for an atom. CCSD(T) also needs the same Hartree–Fock determinant in both bases. So under 100 eV it isn't given where a jump in the difference between their MP2 correlation energies suggests otherwise, as at about 0.2% of points. MP2 and CCSD(T) correlate the outer 17 of the 121 electrons, and are given only at distances where a gap still lies between those and the rest. In MP2 tests of four heavy pairs that freeze shallow shells, that raised the repulsion by up to 4% at 20 to 110 eV, and by up to 16% at a few eV.", "formulas": "ZBL, Kr–C and Molière aren't calculations of this pair. They're the general screened Coulomb formulas that simulators of sputtering and implantation use, with the last two on Firsov's screening length, as in SDTrimSP's manual (Mutzke et al., report IPP 2019-02).", "numerical_checks": "A sample of 89 pairs was searched again, about twice as widely. Atoms with open d shells are the hardest to search, and there is one such atom in 39 of those pairs, and two in 14. Of the sample's 1845 distances, the second search was over 0.05 eV lower at 5 (at worst by 0.08 eV, for Mg–La at 2.2 Å, or 4% of its energy of 2.11 eV), and the first at 4 (at worst by 0.12 eV, for Br–Zr at 2 Å, or 7.1% of its energy of -1.67 eV). At 24 test geometries of 12 pairs, a much finer grid, exact integrals on the same density, and dropping fewer nearly dependent functions each moved r²SCAN's repulsion by at most 0.004 eV, and at most 0.7%.", "lab_check": "This sort of pair hasn't been checked against measurements, which we have only for pairs of noble gases. Pairs of noble gases missed our check against 26 curves of 14 pairs, which were fitted to the scattering of fast beams between 1954 and 1974, and mostly come from one review (Leonas, Sov. Phys. Usp. 15, 266 (1973)). At the middles of those curves, from 0.4 to 78 eV, r²SCAN's closest approach is off by a mean 5.4% (the mark was 5%, the signed mean is +3.7% and the worst 13%), CCSD(T)'s by 5.4% and the ZBL formula's by 9.7%. In its changes between pairs, of a mean 0.61 Å, r²SCAN is off by 21% (the mark was a third), with the right sign in 219 of the 222 over 0.1 Å.", "doubts": ["All the methods lack spin–orbit coupling, which is strong in Os. In rough tests of six pairs with W, Pt, Pb or Bi (smeared r²SCAN without spin, in the double-zeta basis), it raised the repulsion by 8 to 48% at 2 to 5 eV, and moved it by up to 5% near 35 eV, and by at most 0.6% over 200 eV. So the last few eV are probably too low, and the free atom's spin needn't be the real one's.", "Some of these results are doubtful; see the notes after them."], "free_atoms_in_r²SCAN": {"Rh": {"spin": 3, "highest_filled_level_eV": -4.94, "spin_in_other_methods": {"LDA": 1}}, "Os": {"spin": 4, "highest_filled_level_eV": -5.02}}, "energies_eV": [{"distance_Å": 0.4, "r²SCAN": 7715.2, "LDA": 7694.4, "PBE0": 7710.4, "ωB97M-V": 7714.9, "Hartree–Fock": 7725.3, "MP2": 7721.9, "CCSD(T)": 7722.4, "ZBL": 8423.6, "Kr–C": 7410.4, "Molière": 8930.2}, {"distance_Å": 0.45, "r²SCAN": 5341.8, "LDA": 5325.5, "PBE0": 5337.9, "ωB97M-V": 5341.4, "Hartree–Fock": 5347.5, "ZBL": 5943.0, "Kr–C": 5166.4, "Molière": 6470.7}, {"distance_Å": 0.5, "r²SCAN": 3779.8, "LDA": 3766.7, "PBE0": 3777.2, "ωB97M-V": 3780.0, "Hartree–Fock": 3785.1, "ZBL": 4289.2, "Kr–C": 3683.4, "Molière": 4759.9}, {"distance_Å": 0.6, "r²SCAN": 2041.8, "LDA": 2032.5, "PBE0": 2040.4, "ωB97M-V": 2042.5, "Hartree–Fock": 2046.4, "ZBL": 2355.1, "Kr–C": 1974.3, "Molière": 2659.8}, {"distance_Å": 0.7, "r²SCAN": 1168.8, "LDA": 1161.5, "PBE0": 1168.0, "ωB97M-V": 1169.8, "Hartree–Fock": 1173.8, "ZBL": 1363.2, "Kr–C": 1115.9, "Molière": 1531.8}, {"distance_Å": 0.8, "r²SCAN": 678.9, "LDA": 673.0, "PBE0": 678.4, "ωB97M-V": 679.6, "Hartree–Fock": 683.6, "ZBL": 820.9, "Kr–C": 655.0, "Molière": 901.1}, {"distance_Å": 0.9, "r²SCAN": 398.9, "LDA": 394.3, "PBE0": 398.6, "ωB97M-V": 399.7, "Hartree–Fock": 403.1, "ZBL": 510.1, "Kr–C": 395.1, "Molière": 538.6}, {"distance_Å": 1.0, "r²SCAN": 238.0, "LDA": 234.2, "PBE0": 237.9, "ωB97M-V": 238.7, "Hartree–Fock": 242.2, "MP2": 239.9, "CCSD(T)": 240.5, "ZBL": 325.6, "Kr–C": 243.1, "Molière": 325.9}, {"distance_Å": 1.1, "r²SCAN": 142.9, "LDA": 139.2, "PBE0": 142.7, "ωB97M-V": 143.3, "Hartree–Fock": 147.4, "MP2": 143.4, "CCSD(T)": 144.4, "ZBL": 212.7, "Kr–C": 151.8, "Molière": 199.3}, {"distance_Å": 1.2, "r²SCAN": 85.06, "LDA": 81.57, "PBE0": 84.9, "ωB97M-V": 85.44, "Hartree–Fock": 89.86, "MP2": 85.05, "CCSD(T)": 86.18, "ZBL": 141.9, "Kr–C": 95.83, "Molière": 122.8}, {"distance_Å": 1.3, "r²SCAN": 49.67, "LDA": 46.29, "PBE0": 49.61, "ωB97M-V": 50.08, "Hartree–Fock": 54.91, "MP2": 49.19, "CCSD(T)": 50.56, "ZBL": 96.45, "Kr–C": 61.05, "Molière": 76.24}, {"distance_Å": 1.4, "r²SCAN": 28.07, "LDA": 24.78, "PBE0": 28.13, "ωB97M-V": 28.56, "Hartree–Fock": 33.8, "MP2": 27.15, "CCSD(T)": 28.8, "ZBL": 66.71, "Kr–C": 39.17, "Molière": 47.61}, {"distance_Å": 1.5, "r²SCAN": 15.02, "LDA": 11.79, "PBE0": 15.2, "ωB97M-V": 15.61, "Hartree–Fock": 21.24, "MP2": 13.71, "CCSD(T)": 15.63, "ZBL": 46.87, "Kr–C": 25.28, "Molière": 29.88}, {"distance_Å": 1.6, "r²SCAN": 7.266, "LDA": 4.094, "PBE0": 7.556, "ωB97M-V": 7.984, "Hartree–Fock": 13.96, "MP2": 5.624, "CCSD(T)": 7.797, "ZBL": 33.39, "Kr–C": 16.4, "Molière": 18.84}, {"distance_Å": 1.8, "r²SCAN": 0.028, "LDA": -2.766, "PBE0": 0.64, "ωB97M-V": 1.127, "Hartree–Fock": 6.539, "MP2": -1.618, "CCSD(T)": 0.72, "ZBL": 17.57, "Kr–C": 6.98, "Molière": 7.572}, {"distance_Å": 2.0, "r²SCAN": -2.974, "LDA": -5.18, "PBE0": -2.166, "ωB97M-V": -1.599, "Hartree–Fock": 2.7, "MP2": -3.429, "CCSD(T)": -2.04, "ZBL": 9.604, "Kr–C": 3.01, "Molière": 3.082}, {"distance_Å": 2.2, "r²SCAN": -3.569, "LDA": -5.679, "PBE0": -2.872, "ωB97M-V": -2.416, "Hartree–Fock": 1.17, "MP2": -2.127, "CCSD(T)": -2.837, "ZBL": 5.405, "Kr–C": 1.312, "Molière": 1.267}], "closest_approach": {"about": "The turning point of a head-on collision with that energy in the centre-of-mass frame, by interpolating each method's energies.", "values": [{"energy_eV": 1, "distance_Å": {"r²SCAN": 1.76, "LDA": 1.666, "PBE0": 1.783, "ωB97M-V": 1.806, "MP2": 1.696, "CCSD(T)": 1.787, "ZBL": 2.828, "Kr–C": 2.266, "Molière": 2.254}, "formulas'_errors_in_%_of_r²SCAN's_distance": {"ZBL": 60.7, "Kr–C": 28.8, "Molière": 28.1}, "of_the_methods_but_Hartree–Fock": {"spread_in_%_of_r²SCAN's_distance": 8.0, "against_ZBL": "all stop the atoms closer together"}}, {"energy_eV": 3, "distance_Å": {"r²SCAN": 1.694, "LDA": 1.621, "PBE0": 1.708, "ωB97M-V": 1.723, "Hartree–Fock": 1.976, "MP2": 1.649, "CCSD(T)": 1.712, "ZBL": 2.413, "Kr–C": 2.001, "Molière": 2.006}, "formulas'_errors_in_%_of_r²SCAN's_distance": {"ZBL": 42.4, "Kr–C": 18.1, "Molière": 18.4}, "of_the_methods_but_Hartree–Fock": {"spread_in_%_of_r²SCAN's_distance": 6.0, "against_ZBL": "all stop the atoms closer together"}}, {"energy_eV": 10, "distance_Å": {"r²SCAN": 1.558, "LDA": 1.519, "PBE0": 1.561, "ωB97M-V": 1.567, "Hartree–Fock": 1.688, "MP2": 1.539, "CCSD(T)": 1.566, "ZBL": 1.986, "Kr–C": 1.715, "Molière": 1.739}, "formulas'_errors_in_%_of_r²SCAN's_distance": {"ZBL": 27.5, "Kr–C": 10.1, "Molière": 11.6}, "of_the_methods_but_Hartree–Fock": {"spread_in_%_of_r²SCAN's_distance": 3.1, "against_ZBL": "all stop the atoms closer together"}}, {"energy_eV": 30, "distance_Å": {"r²SCAN": 1.389, "LDA": 1.371, "PBE0": 1.389, "ωB97M-V": 1.391, "Hartree–Fock": 1.425, "MP2": 1.384, "CCSD(T)": 1.393, "ZBL": 1.632, "Kr–C": 1.461, "Molière": 1.499}, "formulas'_errors_in_%_of_r²SCAN's_distance": {"ZBL": 17.5, "Kr–C": 5.2, "Molière": 8.0}, "of_the_methods_but_Hartree–Fock": {"spread_in_%_of_r²SCAN's_distance": 1.6, "against_ZBL": "all stop the atoms closer together"}}, {"energy_eV": 100, "distance_Å": {"r²SCAN": 1.169, "LDA": 1.162, "PBE0": 1.169, "ωB97M-V": 1.17, "Hartree–Fock": 1.178, "MP2": 1.169, "CCSD(T)": 1.171, "ZBL": 1.29, "Kr–C": 1.191, "Molière": 1.243}, "formulas'_errors_in_%_of_r²SCAN's_distance": {"ZBL": 10.4, "Kr–C": 1.8, "Molière": 6.3}, "of_the_methods_but_Hartree–Fock": {"spread_in_%_of_r²SCAN's_distance": 0.8, "against_ZBL": "all stop the atoms closer together"}}, {"energy_eV": 300, "distance_Å": {"r²SCAN": 0.955, "LDA": 0.952, "PBE0": 0.955, "ωB97M-V": 0.955, "Hartree–Fock": 0.958, "ZBL": 1.019, "Kr–C": 0.956, "Molière": 1.017}, "formulas'_errors_in_%_of_r²SCAN's_distance": {"ZBL": 6.7, "Kr–C": 0.1, "Molière": 6.5}, "of_the_methods_but_Hartree–Fock": {"spread_in_%_of_r²SCAN's_distance": 0.3, "against_ZBL": "all stop the atoms closer together"}}, {"energy_eV": 1000, "distance_Å": {"r²SCAN": 0.728, "LDA": 0.727, "PBE0": 0.728, "ωB97M-V": 0.729, "Hartree–Fock": 0.729, "ZBL": 0.76, "Kr–C": 0.72, "Molière": 0.78}, "formulas'_errors_in_%_of_r²SCAN's_distance": {"ZBL": 4.4, "Kr–C": -1.2, "Molière": 7.1}, "of_the_methods_but_Hartree–Fock": {"spread_in_%_of_r²SCAN's_distance": 0.2, "against_ZBL": "all stop the atoms closer together"}}, {"energy_eV": 3000, "distance_Å": {"r²SCAN": 0.536, "LDA": 0.535, "PBE0": 0.536, "ωB97M-V": 0.536, "Hartree–Fock": 0.536, "ZBL": 0.558, "Kr–C": 0.532, "Molière": 0.579}, "formulas'_errors_in_%_of_r²SCAN's_distance": {"ZBL": 4.2, "Kr–C": -0.8, "Molière": 8.0}, "of_the_methods_but_Hartree–Fock": {"spread_in_%_of_r²SCAN's_distance": 0.1, "against_ZBL": "all stop the atoms closer together"}}]}, "momentum_transfer_cross_section": {"about": "The classical scattering integral of 1 − cos θ over the impact area, at that energy in the centre-of-mass frame, by our own quadrature. A calculated curve counts only where it's positive, so the pair's attraction is left out. The nuclear stopping is the energy that the moving atom loses to one at rest, integrated over the impact area, and so is that area times half its loss in a head-on collision. It's for the elements' mean masses, and leaves out electronic stopping.", "values": [{"energy_eV": 100, "area_Å²": {"r²SCAN": 4.81, "LDA": 4.76, "PBE0": 4.8, "ωB97M-V": 4.81, "MP2": 4.82, "CCSD(T)": 4.83, "ZBL": 6.01, "Kr–C": 5.03, "Molière": 5.42}, "formulas'_errors_in_%_of_r²SCAN's_area": {"ZBL": 24.8, "Kr–C": 4.6, "Molière": 12.5}, "nuclear_stopping": {"Rh on Os": {"energy_in_the_laboratory_eV": 154, "eV_Å²": {"r²SCAN": 338.0, "ZBL": 422.0}}, "Os on Rh": {"energy_in_the_laboratory_eV": 285, "eV_Å²": {"r²SCAN": 625.0, "ZBL": 780.0}}}}, {"energy_eV": 300, "area_Å²": {"r²SCAN": 3.31, "LDA": 3.29, "PBE0": 3.3, "ωB97M-V": 3.31, "ZBL": 3.81, "Kr–C": 3.33, "Molière": 3.71}, "formulas'_errors_in_%_of_r²SCAN's_area": {"ZBL": 15.2, "Kr–C": 0.7, "Molière": 12.2}, "nuclear_stopping": {"Rh on Os": {"energy_in_the_laboratory_eV": 462, "eV_Å²": {"r²SCAN": 696.0, "ZBL": 802.0}}, "Os on Rh": {"energy_in_the_laboratory_eV": 855, "eV_Å²": {"r²SCAN": 1290.0, "ZBL": 1480.0}}}}, {"energy_eV": 1000, "area_Å²": {"r²SCAN": 1.99, "LDA": 1.98, "PBE0": 1.99, "ωB97M-V": 1.99, "ZBL": 2.18, "Kr–C": 1.95, "Molière": 2.26}, "formulas'_errors_in_%_of_r²SCAN's_area": {"ZBL": 9.6, "Kr–C": -1.9, "Molière": 13.8}, "nuclear_stopping": {"Rh on Os": {"energy_in_the_laboratory_eV": 1541, "eV_Å²": {"r²SCAN": 1400.0, "ZBL": 1530.0}}, "Os on Rh": {"energy_in_the_laboratory_eV": 2849, "eV_Å²": {"r²SCAN": 2580.0, "ZBL": 2830.0}}}}, {"energy_eV": 3000, "area_Å²": {"r²SCAN": 1.13, "LDA": 1.13, "PBE0": 1.13, "ωB97M-V": 1.13, "ZBL": 1.22, "Kr–C": 1.1, "Molière": 1.31}, "formulas'_errors_in_%_of_r²SCAN's_area": {"ZBL": 8.1, "Kr–C": -2.3, "Molière": 15.9}, "nuclear_stopping": {"Rh on Os": {"energy_in_the_laboratory_eV": 4623, "eV_Å²": {"r²SCAN": 2380.0, "ZBL": 2570.0}}, "Os on Rh": {"energy_in_the_laboratory_eV": 8546, "eV_Å²": {"r²SCAN": 4400.0, "ZBL": 4750.0}}}}]}, "electronic_states": {"about": "In r²SCAN. The screening is the energy as a share of the bare nuclei's repulsion. The spin is the excess of electrons with one spin over those with the other, or 2S. Where S² is well over S(S + 1), the determinant mixes several spin states, and its spin needn't be the true ground state's. Other methods' spins are given where their lowest configuration's differs. A dipole is positive if the second atom's end is. The next configuration's energy is over the lowest's, and is given only where one that was run lies within 1 eV. It has to differ in its numbers of σ, π, δ or φ electrons, or of doubly filled orbitals.", "values": [{"distance_Å": 0.4, "screening": 0.0627, "electrons": "42 σ, 50 π, 24 δ, 5 φ", "spin": 3, "S²": 3.98, "highest_filled_level_eV": -4.43, "dipole_D": -3.91, "next_configuration_eV": 0.43, "starts_tried": 22}, {"distance_Å": 0.45, "screening": 0.0488, "electrons": "43 σ, 50 π, 24 δ, 4 φ", "spin": 3, "S²": 3.76, "highest_filled_level_eV": -3.84, "dipole_D": 0.62, "next_configuration_eV": 0.58, "starts_tried": 18}, {"distance_Å": 0.5, "screening": 0.0384, "electrons": "43 σ, 50 π, 24 δ, 4 φ", "spin": 3, "S²": 3.76, "highest_filled_level_eV": -3.6, "dipole_D": -0.43, "next_configuration_eV": 0.61, "starts_tried": 20}, {"distance_Å": 0.6, "screening": 0.0249, "electrons": "44 σ, 50 π, 23 δ, 4 φ", "spin": 5, "S²": 8.75, "highest_filled_level_eV": -4.31, "dipole_D": 0.71, "next_configuration_eV": 0.69, "starts_tried": 26}, {"distance_Å": 0.7, "screening": 0.0166, "electrons": "44 σ, 50 π, 23 δ, 4 φ", "spin": 5, "S²": 8.75, "highest_filled_level_eV": -3.98, "dipole_D": 0.05, "spin_in_other_methods": {"LDA": 3}, "next_configuration_eV": 0.14, "starts_tried": 35}, {"distance_Å": 0.8, "screening": 0.011, "electrons": "44 σ, 50 π, 23 δ, 4 φ", "spin": 3, "S²": 4.0, "highest_filled_level_eV": -3.9, "dipole_D": 0.21, "spin_in_other_methods": {"PBE0": 5, "ωB97M-V": 5, "Hartree–Fock": 5}, "next_configuration_eV": 0.07, "starts_tried": 27}, {"distance_Å": 0.9, "screening": 0.00729, "electrons": "44 σ, 50 π, 23 δ, 4 φ", "spin": 3, "S²": 3.8, "highest_filled_level_eV": -4.16, "dipole_D": 0.07, "spin_in_other_methods": {"Hartree–Fock": 5}, "next_configuration_eV": 0.24, "starts_tried": 31}, {"distance_Å": 1.0, "screening": 0.00483, "electrons": "44 σ, 50 π, 23 δ, 4 φ", "spin": 3, "S²": 3.78, "highest_filled_level_eV": -4.48, "dipole_D": -0.21, "spin_in_other_methods": {"LDA": 1, "MP2": 1, "CCSD(T)": 1}, "next_configuration_eV": 0.12, "starts_tried": 28}, {"distance_Å": 1.1, "screening": 0.00319, "electrons": "45 σ, 48 π, 24 δ, 4 φ", "spin": 1, "S²": 0.76, "highest_filled_level_eV": -3.65, "dipole_D": -0.54, "next_configuration_eV": 0.11, "starts_tried": 19}, {"distance_Å": 1.2, "screening": 0.00207, "electrons": "45 σ, 48 π, 24 δ, 4 φ", "spin": 1, "S²": 0.76, "highest_filled_level_eV": -3.88, "dipole_D": -0.65, "next_configuration_eV": 0.53, "starts_tried": 32}, {"distance_Å": 1.3, "screening": 0.00131, "electrons": "45 σ, 48 π, 24 δ, 4 φ", "spin": 1, "S²": 0.76, "highest_filled_level_eV": -3.93, "dipole_D": -0.58, "next_configuration_eV": 0.88, "starts_tried": 29}, {"distance_Å": 1.4, "screening": 0.000798, "electrons": "45 σ, 48 π, 24 δ, 4 φ", "spin": 1, "S²": 0.76, "highest_filled_level_eV": -3.98, "dipole_D": -0.37, "starts_tried": 29}, {"distance_Å": 1.5, "screening": 0.000457, "electrons": "45 σ, 48 π, 24 δ, 4 φ", "spin": 1, "S²": 0.76, "highest_filled_level_eV": -4.03, "dipole_D": -0.15, "starts_tried": 31}, {"distance_Å": 1.6, "screening": 0.000236, "electrons": "45 σ, 48 π, 24 δ, 4 φ", "spin": 1, "S²": 0.76, "highest_filled_level_eV": -4.1, "dipole_D": 0.01, "next_configuration_eV": 0.61, "starts_tried": 32}, {"distance_Å": 1.8, "screening": 1.01e-06, "electrons": "45 σ, 50 π, 22 δ, 4 φ", "spin": 5, "S²": 8.8, "highest_filled_level_eV": -4.56, "dipole_D": 0.34, "spin_in_other_methods": {"LDA": 1, "PBE0": 1, "ωB97M-V": 1, "Hartree–Fock": 3, "MP2": 1, "CCSD(T)": 1}, "next_configuration_eV": 0.01, "starts_tried": 50}, {"distance_Å": 2.0, "screening": -0.000121, "electrons": "45 σ, 50 π, 22 δ, 4 φ", "spin": 5, "S²": 8.81, "highest_filled_level_eV": -4.6, "dipole_D": -0.24, "spin_in_other_methods": {"MP2": 1}, "next_configuration_eV": 0.23, "starts_tried": 42}, {"distance_Å": 2.2, "screening": -0.000159, "electrons": "45 σ, 50 π, 22 δ, 4 φ", "spin": 5, "S²": 8.83, "highest_filled_level_eV": -4.71, "dipole_D": -0.76, "spin_in_other_methods": {"MP2": 7}, "next_configuration_eV": 0.36, "starts_tried": 38}]}, "convergence_with_the_basis": [{"distance_Å": 0.5, "r²SCAN_eV": {"double_zeta": 3812.6, "triple_zeta": 3779.8, "quadruple_zeta": 3771.6}, "triple_over_quadruple_in_%": 0.2}, {"distance_Å": 1.0, "r²SCAN_eV": {"double_zeta": 242.6, "triple_zeta": 238.0, "quadruple_zeta": 235.8}, "triple_over_quadruple_in_%": 0.9}, {"distance_Å": 1.4, "r²SCAN_eV": {"double_zeta": 29.24, "triple_zeta": 28.07, "quadruple_zeta": 27.79}, "triple_over_quadruple_in_%": 1.0}, {"distance_Å": 1.6, "r²SCAN_eV": {"double_zeta": 7.877, "triple_zeta": 7.266, "quadruple_zeta": 7.166}, "triple_over_quadruple_in_%": 1.4}], "against_VASP": {"about": "How close VASP's PAW files can come. These are other runs than those above: r²SCAN without spin and with Fermi smearing of 0.3 eV, for the pair and its atoms, so that both codes treat spin and occupations alike. The values are free energies. VASP had its PBE-made files, a cubic box of 11 Å and the stated cutoff. Its error is against PySCF with all electrons, and includes those of its frozen cores, its overlapping spheres, its cutoff and its box, and that of PySCF's basis. The box's reached 3.5% in tests with Cs, at 3 eV. VASP's error is given as a percentage only where the all-electron repulsion is over 3 eV. A null is a run that didn't converge or finish, as VASP's may not where its spheres overlap far.", "values": [{"distance_Å": 1.1, "all_electrons_eV": 140.4, "VASP_eV": {"Rh and Os at 400 eV": 48.39, "Rh_pv and Os_pv at 400 eV": 158.5, "Rh_sv_GW and Os_sv_GW at 900 eV": 164.0}, "error_in_%": {"Rh and Os at 400 eV": -65.5, "Rh_pv and Os_pv at 400 eV": 12.9, "Rh_sv_GW and Os_sv_GW at 900 eV": 16.8}}, {"distance_Å": 1.2, "all_electrons_eV": 82.77, "VASP_eV": {"Rh and Os at 400 eV": 28.96, "Rh_pv and Os_pv at 400 eV": 99.25, "Rh_sv_GW and Os_sv_GW at 900 eV": 96.14}, "error_in_%": {"Rh and Os at 400 eV": -65.0, "Rh_pv and Os_pv at 400 eV": 19.9, "Rh_sv_GW and Os_sv_GW at 900 eV": 16.2}}, {"distance_Å": 1.3, "all_electrons_eV": 47.49, "VASP_eV": {"Rh and Os at 400 eV": 17.73, "Rh_pv and Os_pv at 400 eV": 60.01, "Rh_sv_GW and Os_sv_GW at 900 eV": 53.98}, "error_in_%": {"Rh and Os at 400 eV": -62.7, "Rh_pv and Os_pv at 400 eV": 26.4, "Rh_sv_GW and Os_sv_GW at 900 eV": 13.7}}, {"distance_Å": 1.4, "all_electrons_eV": 25.94, "VASP_eV": {"Rh and Os at 400 eV": 10.83, "Rh_pv and Os_pv at 400 eV": 34.4, "Rh_sv_GW and Os_sv_GW at 900 eV": 28.7}, "error_in_%": {"Rh and Os at 400 eV": -58.2, "Rh_pv and Os_pv at 400 eV": 32.6, "Rh_sv_GW and Os_sv_GW at 900 eV": 10.7}}, {"distance_Å": 1.5, "all_electrons_eV": 12.89, "VASP_eV": {"Rh and Os at 400 eV": 5.702, "Rh_pv and Os_pv at 400 eV": 18.17, "Rh_sv_GW and Os_sv_GW at 900 eV": 14.02}, "error_in_%": {"Rh and Os at 400 eV": -55.7, "Rh_pv and Os_pv at 400 eV": 41.0, "Rh_sv_GW and Os_sv_GW at 900 eV": 8.8}}, {"distance_Å": 1.6, "all_electrons_eV": 5.052, "VASP_eV": {"Rh and Os at 400 eV": 1.707, "Rh_pv and Os_pv at 400 eV": 8.161, "Rh_sv_GW and Os_sv_GW at 900 eV": 5.585}, "error_in_%": {"Rh and Os at 400 eV": -66.2, "Rh_pv and Os_pv at 400 eV": 61.5, "Rh_sv_GW and Os_sv_GW at 900 eV": 10.5}}, {"distance_Å": 1.8, "all_electrons_eV": -2.362, "VASP_eV": {"Rh and Os at 400 eV": -3.134, "Rh_pv and Os_pv at 400 eV": -1.41, "Rh_sv_GW and Os_sv_GW at 900 eV": -2.203}}, {"distance_Å": 2.0, "all_electrons_eV": -4.666, "VASP_eV": {"Rh and Os at 400 eV": -4.873, "Rh_pv and Os_pv at 400 eV": -4.394, "Rh_sv_GW and Os_sv_GW at 900 eV": -4.623}}, {"distance_Å": 2.2, "all_electrons_eV": -4.899, "VASP_eV": {"Rh and Os at 400 eV": -4.946, "Rh_pv and Os_pv at 400 eV": -4.816, "Rh_sv_GW and Os_sv_GW at 900 eV": -4.882}}, {"distance_Å": 2.4, "all_electrons_eV": -4.345, "VASP_eV": {"Rh and Os at 400 eV": -4.356, "Rh_pv and Os_pv at 400 eV": -4.31, "Rh_sv_GW and Os_sv_GW at 900 eV": -4.33}}]}, "notes_on_the_results": {"doubts": ["At 1, 2, 2.2 Å a coupled-cluster amplitude is over 0.25, so one determinant describes the pair poorly, and MP2 and CCSD(T) are less sure there.", "At 1.5, 1.6, 1.8 Å MP2 is over 1.5 eV and over 10% from CCSD(T), so its second order isn't enough there."]}, "run_times": ["a free atom's levels in PySCF, in r²SCAN and then Hartree–Fock, to choose its frozen core, 2 runs (1 atoms): 20 to 23 s each on 16 vCPUs (AMD EPYC).", "all-electron runs of a free atom in PySCF: a search of its configurations in r²SCAN, and then LDA, PBE0, ωB97M-V, Hartree–Fock, MP2 and CCSD(T), 2 runs (1 atoms): 109 to 340 s each on 16 vCPUs (AMD EPYC, Intel Xeon).", "all-electron runs of the pair at each distance in PySCF: a search of its configurations in r²SCAN, and then LDA, PBE0, ωB97M-V, Hartree–Fock, MP2 and CCSD(T) (2 atoms): 15,023 s on 32 vCPUs (AMD EPYC).", "a search of the pair's configurations, in all-electron Hartree–Fock in PySCF (2 atoms): 6,425 s on 32 vCPUs (AMD EPYC).", "all-electron runs of a free atom in PySCF, from each high-spin filling of its s and d orbitals: r²SCAN, LDA, PBE0, ωB97M-V, Hartree–Fock, MP2 and CCSD(T), 2 runs (1 atoms): 212 to 631 s each on 16 vCPUs (AMD EPYC, Intel Xeon).", "all-electron r²SCAN single points without spin in PySCF, of the pair and its atoms (2 atoms): 572 s on 16 vCPUs (Intel Xeon)."]}